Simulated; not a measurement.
{"formula": "YAlO3", "space_group": "Pnma", "property": "band gap under pressure", "method": {"name": "r²SCAN, from cells of slightly less and more volume with the shape and atoms relaxed, at 0 K", "program": "dft", "known_error": "In our tests of r²SCAN on nine mostly stiff crystals without moments, the gap's dE/d ln V was on average 1.0 eV from the measured one and its dE/dP 7 meV per GPa, though a soft crystal's error per GPa can be many times that."}, "notes": ["The remaining notes are on the crystal's structure and ground state.", "The gap in r²SCAN is typically 20 to 30% too narrow, by our tests."], "values": {"gap_slope_with_pressure_meV_per_GPa": 7.6, "gap_slope_with_log_volume_eV": -1.59, "least_direct_gap_slope_with_log_volume_eV": -1.22, "hydrostatic_bulk_modulus_GPa": 209}, "measured": ["The measured bulk modulus is 192 GPa, from the unit cell's compression (quoted by Ardit, Journal of Physics and Chemistry of Solids, 2015).", "Crystals usually soften as they warm, so a modulus that is measured at room temperature tends to lie below the true one at 0 K.", "Measured: bulk modulus 192 GPa.", "Measured: bulk modulus 192 GPa (GdFeO3-type perovskite, isothermal, from high-pressure compression)."], "structure": {"cell": {"a": 5.326, "b": 7.378, "c": 5.18}, "sites": [["Y", "4c", 0.0528, 0.25, 0.4879], ["Al", "4a", 0, 0, 0], ["O", "4c", 0.4783, 0.25, 0.584], ["O", "8d", 0.2066, 0.5443, 0.7063]], "relaxed_in": "r²SCAN", "starting_structure": "a calculated one from the Materials Project"}, "ground_state": {"method": "r²SCAN", "program": "dft", "energy_above_hull_meV_per_atom": 0, "band_gap_eV": 6.26, "magnetic_order": "none"}, "notes_on_the_results": {"notes": ["With 2% less and more volume (steps of 0.02 in ln V), and the shape and atoms relaxed, the pressure changes by +4.34 and −4.01 GPa, which is a bulk modulus of 209 GPa. Each 1% of volume changes a by 0.41%, b by 0.32% and c by 0.28%.", "The r²SCAN gap changes by +29 meV when squeezed and by −35 meV when stretched, so dE/d ln V is −1.59 eV and dE/dP is 7.6 meV per GPa.", "The least direct gap changes by +21 meV when squeezed and by −28 meV when stretched, so its dE/d ln V is −1.22 eV and its dE/dP is 5.8 meV per GPa."]}, "run_times": {"this_property": ["r²SCAN relaxation in a fixed cell, 6 runs (20 atoms, 200 k-points): from 10 s (1 step) to 49 s (5 steps) on 16 vCPUs, summing to 2.7 min.", "r²SCAN single point with band energies, 3 runs (20 atoms, 54 k-points): from 20 s (bands at 43 k-points) to 22 s (bands at 44 k-points) on 4 vCPUs (Intel Xeon), summing to 63 s.", "Together these used 47 vCPU-minutes."]}}